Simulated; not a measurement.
{"formula": "RbNaMoO4", "space_group": "P2_1/m", "property": "orbital make-up of the electronic states", "method": {"name": "r²SCAN, with Löwdin's projections of the states", "program": "our DFT code", "known_error": "In our tests on 61 crystals, our DFT code and VASP agreed within 0.05 eV on a centre and 1 point on a share nine times in ten, but another choice of orbitals often changes a share by 10 to 60% of itself, and typically moves a centre by 0.1 eV, or by 0.3 for an early metal's d and 0.7 for a metal's p."}, "notes": ["Our DFT code projects the states on free atoms' orbitals, made orthogonal by Löwdin's method, and our own script averages over energy, so counts and shares are approximate.", "A shell's centre is the mean energy of the middle 80% of its filled states, over all its element's atoms, and its marks are the means around their 10% and 90% points. Its count includes its share of the bonds, so a formally empty shell has one too.", "What a shell has below the lowest energy that is counted, as in the 2s bands of N, O and F, is left out, so its count can be short.", "Energies are from the valence-band top, and states are counted down to −12 eV, or −17 for Rb 4p. A shell may have gaps between its marks, so its centre is a mean and needn't be a level. Weight in a distant band can pull a mark far out, and the centre too.", "The shares of the highest filled and the lowest empty state are means over any states that are degenerate with them. Those within 0.3 eV can differ, since a flatter band nearby can outweigh that state.", "The rest of the states lies in shells that aren't named, such as most elements' outer s, or in no orbital, as between the atoms. Most metals' empty p shells aren't projected on, so their neighbours' counts and shares take in part of that weight.", "These states are calculated without spin–orbit coupling, which would split Rb 4p.", "The remaining notes are on the crystal's structure and ground state.", "In a wide-gap oxide of Ti, V, Nb, Ta, Mo or W, the gap in r²SCAN is typically 0 to 15% below the measured edge of absorption, by our tests."], "structure": {"cell": {"a": 6.077, "b": 6.172, "c": 7.407, "beta": 106.78}, "sites": [["Rb", "2e", 0.2222, 0.25, 0.4451], ["Na", "2e", 0.3092, 0.25, 0.9691], ["Mo", "2e", 0.7659, 0.25, 0.8419], ["O", "2e", 0.9349, 0.25, 0.6828], ["O", "2e", 0.9541, 0.25, 0.0722], ["O", "4f", 0.4212, 0.5231, 0.1954]], "relaxed_in": "r²SCAN", "starting_structure": "a calculated one from the Alexandria database"}, "values": {"filled_shells": {"Rb 4p": {"electrons_per_atom": 6.0, "centre_eV": -8.2, "lower_mark_eV": -8.3, "upper_mark_eV": -8.1}, "Mo 4d": {"electrons_per_atom": 3.5, "centre_eV": -3.02, "lower_mark_eV": -3.4, "upper_mark_eV": -2.7}, "O 2p": {"electrons_per_atom": 4.9, "centre_eV": -1.28, "lower_mark_eV": -3.2, "upper_mark_eV": -0.1}}, "shares_within_0.3_eV_of_the_valence_band_top_percent": {"O 2p": 98, "the rest": 2}, "shares_within_0.3_eV_of_the_conduction_band_bottom_percent": {"Mo 4d": 54, "O 2p": 36, "the rest": 10}, "shares_of_the_highest_filled_state_percent": {"O 2p": 98, "the rest": 2}, "shares_of_the_lowest_empty_state_percent": {"Mo 4d": 52, "O 2p": 31, "the rest": 17}}, "ground_state": {"method": "r²SCAN", "program": "our DFT code", "energy_above_hull_meV_per_atom": 57, "magnetic_order": "none"}, "notes_on_the_results": {"notes": ["The highest energy at which Rb 4p holds most of the states is −8.06 eV, and the next band begins 4.55 eV above that."]}, "run_times": {"this_property": ["Our DFT code, r²SCAN single point with density of states (14 atoms, 80 k-points, 720-point k-mesh for the density of states): 34 s on 16 vCPUs (Intel Xeon)."]}}